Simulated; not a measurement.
{"material": "amorphous Al₆₂Ti₃₈ oxide", "nominal_atomic_percent": {"Al": 23.05, "O": 62.83, "Ti": 14.13}, "how_its_cells_were_made": "The learned potential PET-MAD-S 1.6 cooled 6 melts of about 100 atoms (starting temperature 3000 to 3400 K) at 65 to 74 K/ps, with its pressure corrected to DFT's, to 45% of their starting temperature, and then to 300 K in a few ps. VASP, in r²SCAN+rVV10 without spin, then relaxed each glass's atoms and volume at 0 K. Springs kept the hot anions from pairing. So fast a quench leaves more disorder than a real glass has, and the composition may really crystallise or unmix.", "cell": "Number 2 of 6. One cell's values scatter about the glass's.", "atoms_in_the_cell": {"Al": 24, "O": 64, "Ti": 14}, "structure": {"method": "A learned potential's quench, last relaxed in r²SCAN+rVV10 by our DFT code.", "cubic_cell_side_angstrom": 10.368, "positions_angstrom": {"Al": [[6.42, 7.92, 8.85], [2.66, 5.43, 9.92], [0.51, 1.35, 3.58], [5.74, 1.41, 6.09], [1.79, 5.18, 3.92], [7.81, 4.81, 9.9], [5.42, 1.43, 1.22], [3.38, 2.56, 8.21], [4.86, 3.83, 0.17], [6.61, 9.57, 4.86], [9.0, 7.28, 9.37], [2.04, 7.95, 1.98], [9.89, 6.18, 1.87], [8.68, 1.39, 7.14], [5.39, 6.19, 1.07], [9.59, 4.13, 3.61], [8.88, 2.06, 1.22], [0.89, 3.19, 6.31], [4.07, 9.65, 3.06], [3.53, 2.44, 3.02], [9.0, 10.08, 9.51], [6.59, 2.26, 8.52], [9.85, 9.29, 1.7], [3.87, 3.73, 5.53]], "O": [[0.3, 10.06, 8.57], [3.75, 0.67, 0.25], [1.36, 9.77, 1.09], [0.53, 4.44, 7.65], [8.63, 5.6, 6.68], [6.33, 4.85, 0.48], [2.57, 9.19, 3.8], [7.97, 3.7, 4.4], [0.36, 4.41, 5.05], [2.71, 6.4, 8.42], [0.59, 4.94, 2.61], [8.65, 5.58, 2.99], [7.11, 2.07, 2.0], [5.42, 10.0, 6.13], [5.84, 2.33, 10.09], [7.99, 8.55, 5.04], [3.76, 4.02, 9.17], [2.65, 3.17, 6.68], [0.26, 7.74, 2.3], [8.2, 8.55, 2.09], [3.88, 5.46, 0.8], [1.97, 1.63, 2.56], [2.93, 9.0, 9.01], [8.96, 0.29, 0.84], [5.74, 4.16, 3.35], [2.42, 6.77, 3.35], [2.44, 5.93, 5.65], [7.2, 2.16, 6.74], [3.49, 8.12, 6.31], [0.3, 1.97, 0.52], [9.34, 0.05, 6.23], [4.53, 0.94, 2.87], [0.05, 7.15, 8.21], [4.89, 2.42, 4.93], [1.1, 9.26, 5.93], [8.06, 1.06, 8.75], [7.98, 8.73, 8.93], [1.98, 2.06, 9.23], [5.77, 7.67, 0.16], [5.49, 6.94, 7.67], [0.91, 1.69, 5.25], [4.25, 2.89, 1.51], [5.93, 10.06, 0.97], [9.05, 6.03, 0.3], [3.74, 8.58, 1.62], [10.26, 2.14, 7.47], [1.84, 7.12, 0.31], [4.8, 4.79, 6.57], [9.67, 2.47, 2.87], [8.85, 3.38, 10.27], [1.18, 4.52, 10.18], [6.92, 0.91, 4.6], [9.95, 8.51, 10.31], [5.35, 9.4, 8.7], [2.97, 3.85, 3.99], [4.95, 1.84, 7.69], [0.21, 7.24, 5.17], [5.64, 9.0, 3.55], [2.79, 0.51, 7.15], [10.1, 10.09, 3.44], [6.12, 6.72, 2.53], [7.53, 6.36, 8.8], [6.97, 4.05, 8.38], [6.58, 6.08, 5.37]], "Ti": [[4.01, 9.58, 7.36], [1.23, 8.21, 9.33], [6.72, 2.57, 3.72], [6.91, 5.46, 3.75], [6.52, 8.53, 1.91], [10.31, 5.89, 6.66], [9.69, 9.04, 4.99], [6.73, 5.49, 7.15], [2.09, 7.82, 4.97], [1.89, 1.11, 0.68], [4.33, 9.37, 10.33], [0.38, 3.21, 9.41], [0.91, 0.38, 6.94], [3.76, 6.31, 7.01]]}}, "density": {"method": "The volume that VASP's r²SCAN+rVV10 gave after the learned potential's quench.", "known_error": "It was 4% from the measured density (root mean square) in 45 oxide glasses and dense films.", "g_per_cm3": 3.49}, "thermal_conductivity": {"method": "Calculated by the harmonic theory of Allen and Feldman, in r²SCAN+rVV10 without spin, by our plane-wave PAW DFT code. That relaxed the cell's atoms again at its volume, to 0.003 eV/Å, and found its force constants by perturbation theory, at 500 eV and Γ. They were interpolated to 4×4×4 wavevectors, with the long-ranged forces of the Born charges. A mode's diffusivity sums its couplings to the others by the heat flux, and we gave that sum's delta function a Gaussian's standard deviation of 1.4 meV, which is four spacings of the lower half of the modes. The modes have Bose–Einstein statistics, and the structure is frozen at every temperature. Anharmonicity, the long free paths of sound waves, any electrons' heat and a film's interfaces are left out.", "known_error": "It usually reads low, and it failed its check on films. For about 55 bulk oxide glasses at room temperature, it gave a median 0.8 of the measured value, and 0.65 to 1.1 for eight in ten. About a quarter of those were measured as diffusivities, which we multiplied by our own heat capacities. For 19 oxide and nitride films the median was 0.8 too, but that range was 0.5 to 1.6, and it predicted the changes between one laboratory's films no better than assuming none. In–Zn and In–Ga–Zn oxides read 0.45 to 0.75, and no oxide of Hf or Zr could be checked. Other temperatures are nearly unchecked, and the cold values can be much lower still, as Si₃N₄'s was at 100 K.", "cautions": ["Some of these results are doubtful; see the notes after them."], "at_300_k_w_per_m_k": 1.37, "along_x_y_and_z_at_300_k_w_per_m_k": [1.44, 1.35, 1.32], "by_temperature_w_per_m_k": {"100 K": 0.544, "150 K": 0.843, "200 K": 1.07, "250 K": 1.24, "300 K": 1.37, "400 K": 1.53, "500 K": 1.62, "600 K": 1.68}, "notes_on_the_results": {"cautions": ["In this cell, some interpolated modes away from Γ are imaginary, and are left out.", "In this cell, halving or doubling the Gaussian changes the value at 100 K by 10%."]}}, "dielectric_response": {"method": "Perturbation theory in r²SCAN+rVV10 by our DFT code, on a shifted 2×2×2 mesh, with the ions' part from the harmonic modes at Γ. One soft mode can dominate that part in a cell.", "known_error": "These weren't themselves checked against measurements. In 356 oxide cells both constants were a median 2% above those of a method in VASP, whose static constant erred by about 25% against measured oxides. That one was 1.6 to 1.8 times too high for five of nine films with much La or Zr, and only 0.4 to 0.6 of the four highest measured constants, those of Nb₂O₅, SrTa₂O₆, LaLuO₃ and a bismuth borate.", "electronic_dielectric_constant": 3.8, "static_dielectric_constant": 17.1, "mean_born_charges_e": {"Al": 2.99, "O": -2.11, "Ti": 4.51}}, "run_times": ["r²SCAN+rVV10 relaxation, perturbation theory with a field and Allen–Feldman sums in our DFT code (102 atoms): 370 s on 16 vCPUs (AMD EPYC)."]}